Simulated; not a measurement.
{"formula": "AgPtAuO4", "space_group": "Imma", "property": "Mössbauer parameters", "of": {"nucleus": "197Au"}, "method": {"name": "r²SCAN", "program": "dft", "known_error": "Those of linear gold(I) were 11 to 38% too small, and those of square-planar gold(III) up to 1.9 mm/s off, most of all where the measured one is near zero."}, "notes": ["Spin–orbit coupling is left out, which can move the gradients at and beside Pt and Au. In our tests it moved some heavy elements' by next to nothing, and Bi's in Bi₂Se₃ by over half.", "Where the asymmetry is near 1, the signs and Vzz's axis say little.", "The remaining notes are on the crystal's structure and ground state.", "r²SCAN puts Cu's and Ag's filled d levels too high, so such a compound's gap is typically 0.8 to 1.5 eV too narrow, and can close."], "values": {"sites": {"Au": {"isomer_shift_mm_per_s": null, "quadrupole_splitting_mm_per_s": -1.96, "Vzz_1e21_V_per_m2": -16.1, "asymmetry": 0.96, "Vzz_axis": "at 68° to its shortest bond (to O)"}}}, "structure": {"cell": {"a": 5.964, "b": 6.206, "c": 10.301}, "sites": [["Ag", "4e", 0, 0.25, 0.6565], ["Pt", "4a", 0, 0, 0], ["Au", "4c", 0.25, 0.25, 0.25], ["O", "8h", 0, 0.0398, 0.1932], ["O", "8i", 0.2155, 0.25, 0.9841]], "relaxed_in": "r²SCAN", "starting_structure": "a calculated one from the Alexandria database"}, "ground_state": {"method": "r²SCAN", "program": "dft", "energy_above_hull_meV_per_atom": 97, "magnetic_order": "none"}, "notes_on_the_results": {"notes": ["The parameters are for atoms at rest. Velocities are for the γ ray of 77.3 keV. The splitting has the sign of eQVzz, for the ground level's tabulated quadrupole moment Q of +547 mb (Stone, IAEA, INDC(NDS)-0833, 2021).", "At Au the isomer shift comes out as −0.42 mm/s.", "By Löwdin's projections in the DFT code, Au's d orbitals hold 9.11 electrons, and dxy + dx²−y² − (dxz + dyz)/2 − dz² is −0.42, with z along the axis of Vzz. These counts move charge from anions to cations, so they compare only between sites with like neighbours, and to about 0.03 electron. A positive imbalance makes Vzz more positive, but uneven p orbitals, which aren't counted, often outweigh it.", "The isomer shift is against a source in Pt, from the density at the nucleus by a straight line that is fitted to the measured shifts of 12 sites. It misses those by nearly a fifth of their range, so the shift isn't given as a value."]}, "run_times": {"this_property": ["r²SCAN single point with electric field gradients (14 atoms, 960 k-points): 2.1 min on 4 vCPUs (Intel Xeon).", "r²SCAN single point with electric field gradients on a coarser k-mesh as a check (14 atoms, 576 k-points): 44 s on 4 vCPUs (Intel Xeon).", "r²SCAN single point (14 atoms, 576 k-points): 14 s on 16 vCPUs (AMD EPYC).", "Together these used 15 vCPU-minutes."]}}